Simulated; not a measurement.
{"step": "SiCl3OCH(CH2N(CH3)2)(CH3)* → dmap* + SiCl3*", "abbreviations": {"dmap": "1-dimethylamino-2-propoxide, C5H12NO"}, "face": "NiSi(010)", "about": "Part of a network of reactions for the thermal atomic layer deposition of NiSi on itself. The slab was cut from the crystal at rev-vdW-DF2's lattice (a = 5.156, b = 3.364, c = 5.600 Å), and is 6.7 Å thick, with its lowest 40% of atoms held and Ni and Si outermost. In rev-vdW-DF2 its surface energy is 16% above that of the lowest face that was tried, (111), at chemical potentials midway between those of the film's equilibria with its two neighbouring solids. In rev-vdW-DF2's tests of this slab with Cl, CO and an adatom, a finer k-mesh than the energies' moved an energy of adsorption by up to 0.01 eV (0.9%), a wider cell (where the site was the same) by 0.05 eV (3.9%), and more held layers by 0.03 eV (2.3%), where the percentages are of those energies' mean size. Large adsorbates in the wide cell also shift the top atoms sideways, by up to 0.5 Å, which those tests don't cover. ", "method": "Plane-wave PAW DFT in our DFT code. rev-vdW-DF2 made the structures and vibrations, from starts that learned potentials proposed, and r²SCAN+rVV10, optB88-vdW and RPBE are single points on those structures. optB88-vdW is close kin to rev-vdW-DF2, so their agreement shows little, and RPBE has no dispersion, so it binds large fragments too weakly. A star marks what is adsorbed. Each fragment is alone in its cell on a clean face, where a film that grows is crowded and rough. Energies are electronic, with no zero-point energy unless they say so. The slab is Ni60Si60, with its lowest 48 atoms held, in a cell of 1.73 nm² by 25 Å, with a dipole correction. Its k-mesh is 2×2 shifted for structures and 3×3 shifted for energies, which are extrapolated from a Gaussian smearing of 0.2 eV. Each energy had a search for lower electronic states. rev-vdW-DF2's also tested for a magnet, and the other methods have spin only where it found one. Wavenumbers are with the slab held still, so by the reduced mass the stretch of a bond to one of its atoms is too low, by up to about half where that atom is much the lighter. Reactants and products are each at their lowest found, and apart, from runs that aren't among those timed here. For a metal complex that any cycle doses, a whole silane, H2, O2, O3 and N2O, that is only among the forms in which it lands from the gas. Free molecules and solids were relaxed in rev-vdW-DF2 too, in cells and meshes of their own, and each method has one cutoff for them and the slab. Atoms count as bonded within 1.22 times the sum of their covalent radii plus 0.1 Å, and hollows of different stacking aren't told apart.", "search": "The learned potential PET-MAD began 36 scans and 80 guesses with the bonds half made, and refined the lowest, which it also tried at 24 other places. Another learned potential climbed from 32 copies of the lowest tops. DFT tried 1 of the lowest paths, and a lower one may exist. Moves between sites and conformers are taken to be faster than the step. One calculator jumped between all these structures, which is the likely cause of any warning on its trajectory's energy.", "known_errors": ["Against 15 barriers of small molecules on Ru, Rh, Ir and NiAl, derived from measurements (three are those of functionals that match molecular beams, one of them RPBE), the mean absolute error was 0.41 eV (46% of the mean size) in rev-vdW-DF2, 0.50 (55%) in r²SCAN+rVV10, 0.35 (39%) in optB88-vdW and 0.16 (18%) in RPBE. On average rev-vdW-DF2 put the 7 from the gas 0.56 eV (77%) too low, the 5 splittings on the surface 0.29 eV (31%) too low and the 3 recombinations 0.28 eV (22%) too high. In rev-vdW-DF2, 29 differences between them of over 0.2 eV (0.87 on average) were 58% off, and 86% had the right sign. So rev-vdW-DF2 missed our pass mark (0.2 eV and 25%, with differences under 50% off and 85% right in sign). RPBE met it. Trends between faces are barely tested. No measured case had a halogen, a precursor or a large ligand, or was on Mo or a silicide.", "A random 162 steps were searched again on PET-MAD alone, about three times as hard and from another seed. In rev-vdW-DF2 its top was over 0.1 eV lower (about 14% of a typical barrier) in 24, and that much higher in 11. Only 10 of the lower ones were converged saddles that lead to the products, and those were at most 0.5 eV lower.", "As a test of the program alone, VASP made r²SCAN+rVV10 single points on the same structures for 1099 steps of smaller fragments without spin. Its barriers differed from our DFT code's by a mean 0.004 eV (0.6% of their mean size), and by at most 0.03."], "outcome": "On the lowest proposed path DFT couldn't converge this step's saddle, so the barrier is only an estimate, which may be too high or too low. The top is no stationary point: DFT relaxed it with its reacting coordinates held where PET-MAD's path was highest, and with springs on any other bond within the adsorbate that was about to part. ", "reaction_energy_eV": {"rev-vdW-DF2": -0.89, "r²SCAN+rVV10": -1.1, "optB88-vdW": -0.91, "signs": "agree"}, "in_rev-vdW-DF2": {"apart": {"SiCl3OCH(CH2N(CH3)2)(CH3)*": "N to 1 Si", "dmap*": "O to 1 Si; N to 1 Si", "SiCl3*": "Si to 1 Si; Cl to 1 Ni"}, "at_the_top": {"bonds_to_the_slab_Å": {"N10–Si(s)": [2.04], "O19–Si(s)": [1.87], "Si20–Ni(s)": [2.43], "Cl23–Ni(s)": [2.33]}, "own_bonds_Å": {"C1–C5": 1.52, "C5–C7": 1.51, "C7–N10": 1.51, "N10–C11": 1.5, "N10–C15": 1.49, "C5–O19": 1.49, "O19–Si20": 1.97, "Si20–Cl21": 2.16, "Si20–Cl22": 2.19, "Si20–Cl23": 2.21}, "bader_charge_e": -0.86, "bader_charges_e": {"C1": 0.0, "C5": 0.39, "C7": 0.25, "N10": -1.12, "C11": 0.26, "C15": 0.26, "O19": -1.34, "Si20": 2.08, "Cl21": -0.7, "Cl22": -0.71, "Cl23": -0.66}, "work_function_eV": {"clean": 5.02, "with_it": 4.48}, "d_band_centre_of_the_bonded_atoms_when_clean_eV": -1.77, "largest_move_of_a_slab_atom_Å": 0.58, "wavenumbers_cm-1": "75i 38 45 71 83 86 105 111 123 158 160 193 213 226 229 230 248 263 293 308 319 348 371 376 394 420 434 466 511 575 720 779 874 899 971 988 1014 1065 1076 1118 1144 1165 1211 1269 1287 1321 1357 1371 1378 1398 1413 1421 1424 1427 1442 1446 1449 2898 2925 2933 2938 2986 2993 3009 3014 3020 3031 3049 3050", "structure_Å": "C1 0.00 0.00 3.23; H2 1.02 0.08 3.63; H3 0.01 -0.67 2.35; H4 -0.62 -0.47 4.01; C5 -0.57 1.37 2.87; H6 -0.63 2.00 3.76; C7 -1.94 1.11 2.27; H8 -2.45 0.44 2.97; H9 -1.83 0.55 1.33; N10 -2.87 2.28 2.02; C11 -4.16 2.03 2.73; H12 -4.59 1.08 2.39; H13 -4.86 2.84 2.50; H14 -3.97 1.99 3.82; C15 -2.33 3.59 2.50; H16 -2.19 3.56 3.59; H17 -1.38 3.82 2.00; H18 -3.07 4.36 2.24; O19 0.37 2.08 1.96; Si20 2.29 2.14 2.37; Cl21 3.69 0.68 3.13; Cl22 1.68 2.64 4.41; Cl23 3.16 4.17 2.27; Si(s) -3.35 2.34 0.03; Si(s) 0.41 2.19 0.10; Ni(s) 2.67 1.52 0.05; Ni(s) 3.88 3.89 0.07"}}, "notes": ["SiCl3OCH(CH2N(CH3)2)(CH3)* is taken as it lands from the gas, with no full bond from its Si to the slab. A form with one may be much lower, and may be the one in which it lands on another face.", "Whatever has over nine atoms other than H is in a wider cell than the rest. Each energy is taken against its own cell's clean slab."], "doubts": ["Some of these results are doubtful; see the notes after them."], "notes_on_the_results": {"doubts": ["SiCl3OCH(CH2N(CH3)2)(CH3)* moves distant atoms of the slab by up to 0.46 Å, so its energy may include a change of the face itself.", "The top moves distant atoms of the slab by up to 0.44 Å, so its energy may include a change of the face itself.", "On PET-MAD the molecule broke as it landed in 28 of 112 tries, so it probably also has a faster way to split than this one."]}, "run_times": ["a search for a fragment's poses with the learned potential PET-MAD (143 atoms): 1,971 s on 16 vCPUs (AMD EPYC).", "a search for a step's saddles with the learned potential PET-MAD (143 atoms): 8,898 s on 16 vCPUs (Intel Xeon).", "rev-vdW-DF2 search for a saddle and its ends in our DFT code, with the learned potential PET-MAD choosing the steps (143 atoms): 8,206 s on 16 vCPUs (AMD EPYC).", "rev-vdW-DF2 relaxation of a slab in our DFT code (120 atoms): 128 s on 16 vCPUs (Intel Xeon).", "rev-vdW-DF2 single point on a slab in our DFT code, with a search for lower electronic states, 3 runs (120 to 143 atoms): 95 to 746 s each on 16 vCPUs (AMD EPYC, Intel Xeon).", "r²SCAN+rVV10 single point on a slab in our DFT code, with a search for lower electronic states, 2 runs (120 to 143 atoms): 306 to 472 s each on 16 vCPUs (AMD EPYC, Intel Xeon).", "optB88-vdW single point on a slab in our DFT code, with a search for lower electronic states, 2 runs (120 to 143 atoms): 124 to 156 s each on 16 vCPUs (AMD EPYC).", "RPBE single point on a slab in our DFT code, with a search for lower electronic states, 2 runs (120 to 143 atoms): 119 to 278 s each on 16 vCPUs (Intel Xeon).", "searches for saddles and their ends with a learned potential, and not DFT (143 atoms): 26 s on one shared H100.", "rev-vdW-DF2 force constants of an adsorbate by finite differences in our DFT code, 4 runs (143 atoms): 1,002 to 2,707 s each on 16 vCPUs (AMD EPYC, Intel Xeon)."]}